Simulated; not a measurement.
{"formula": "V3Mo2Pd", "space_group": "P4/mmm", "property": "electric field gradients and quadrupole couplings", "method": {"name": "r²SCAN", "program": "our DFT code", "known_error": "In our tests on 74 crystals, none a known magnet or with a U, 83 quadrupole couplings lay typically 10% from the measured ones, but small ones can be far off, and in four salts with nearly degenerate d orbitals Fe's Mössbauer splittings were mostly 1.6 to 3 times too large."}, "notes": ["The gradients are for atoms at rest. Vzz is the tensor's principal value of largest size. A coupling is the size of eQVzz/h, for the isotope's tabulated quadrupole moment Q (Stone, IAEA, INDC(NDS)-0833, 2021). A site's number counts its element's sites in the structure's order.", "The gradient at Pd is what is left of large parts that cancel. In our repeats of gradients over 0.3 × 10²¹ V/m² that passed our other checks, our DFT code's and VASP's sizes differed by over a quarter at 3 of 36 sites of Pd and 12 of 55 of Pt.", "The gradients are those of the magnetic state, whose order, uneven filling of the orbitals or slight distortion can give a site a gradient or an asymmetry that the structure's symmetry forbids. Where it makes a site's atoms differ, the largest is given. An NQR line leaves out the hyperfine field of that order, which would split it.", "The remaining notes are on the crystal's structure and ground state.", "r²SCAN can give a metal moments that are too large, or that the real one lacks, and can choose the wrong order."], "caution": "Some of these results are doubtful; see the notes after them.", "structure": {"cell": {"a": 3.078, "c": 9.129}, "sites": [["V", "1a", 0, 0, 0], ["V", "2g", 0, 0, 0.3229], ["Mo", "2h", 0.5, 0.5, 0.1683], ["Pd", "1d", 0.5, 0.5, 0.5]], "relaxed_in": "r²SCAN", "starting_structure": "a calculated one from the Alexandria database"}, "values": {"sites": {"V1": {"Vzz_1e21_V_per_m2": -0.62, "asymmetry": 0.0, "Vzz_axis": "along c (towards a neighbouring V)", "isotope": "51V", "quadrupole_coupling_size_MHz": 0.774, "highest_NQR_line_MHz": 0.166}, "V2": {"Vzz_1e21_V_per_m2": 1.85, "asymmetry": 0.0, "Vzz_axis": "along c", "isotope": "51V", "quadrupole_coupling_size_MHz": 2.32, "highest_NQR_line_MHz": 0.498}, "Mo": {"Vzz_1e21_V_per_m2": 3.5, "asymmetry": 0.0, "isotope": "95Mo", "quadrupole_coupling_size_MHz": 1.86, "highest_NQR_line_MHz": 0.559}, "Pd": {"Vzz_1e21_V_per_m2": -4.2, "asymmetry": 0.0, "isotope": "105Pd", "quadrupole_coupling_size_MHz": 67.0, "highest_NQR_line_MHz": 20.1}}}, "ground_state": {"method": "r²SCAN", "program": "our DFT code", "energy_above_hull_meV_per_atom": 50, "magnetic_order": "antiferromagnetic"}, "notes_on_the_results": {"notes": ["By Löwdin's projections, V1's d orbitals hold 3.89 electrons, and dxy + dx²−y² − (dxz + dyz)/2 − dz² is +0.01, with z along the axis of Vzz; V2's d orbitals hold 3.84 electrons, and dxy + dx²−y² − (dxz + dyz)/2 − dz² is +0.08, with z along the axis of Vzz. These counts move charge from anions to cations, so they compare only between sites with like neighbours, and to about 0.03 electron. A positive imbalance makes Vzz more positive, but uneven p orbitals, which aren't counted, often outweigh it.", "At Mo and Pd, a coarser mesh of k-points may change the gradient by up to a quarter, or by 0.04 × 10²¹ V/m² where it is small."]}, "run_times": {"this_property": ["Our DFT code, r²SCAN single point with electric field gradients, 2 runs (12 atoms, spin-polarised): 24 s (512 k-points) and 45 s (1,156 k-points) on 16 vCPUs (AMD EPYC).", "Our DFT code, r²SCAN single point (12 atoms, 512 k-points, spin-polarised): 33 s on 16 vCPUs (AMD EPYC).", "Together these used 27 vCPU-minutes."]}}